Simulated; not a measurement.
{"formula": "Ca(N3)2·2H2O", "space_group": "P2_1/c", "property": "orbital make-up of the electronic states", "method": {"name": "r²SCAN+rVV10, with Löwdin's projections of the states", "program": "our DFT code", "known_error": "In our tests on 61 crystals, our DFT code and VASP agreed within 0.05 eV on a centre and 1 point on a share nine times in ten, but another choice of orbitals often changes a share by 10 to 60% of itself, and typically moves a centre by 0.1 eV, or by 0.3 for an early metal's d and 0.7 for a metal's p."}, "notes": ["Our DFT code projects the states on free atoms' orbitals, made orthogonal by Löwdin's method, and our own script averages over energy, so counts and shares are approximate.", "A shell's centre is the mean energy of the middle 80% of its filled states, over all its element's atoms, and its marks are the means around their 10% and 90% points. Its count includes its share of the bonds, so a formally empty shell has one too.", "What a shell has below the lowest energy that is counted, as in the 2s bands of N, O and F, is left out, so its count can be short.", "Energies are from the valence-band top, and states are counted down to −12 eV. A shell may have gaps between its marks, so its centre is a mean and needn't be a level. Weight in a distant band can pull a mark far out, and the centre too.", "The shares of the highest filled and the lowest empty state are means over any states that are degenerate with them. Those within 0.3 eV can differ, since a flatter band nearby can outweigh that state.", "The rest of the states lies in shells that aren't named, such as most elements' outer s, or in no orbital, as between the atoms. Most metals' empty p shells aren't projected on, so their neighbours' counts and shares take in part of that weight.", "The empty d shell of Ca is projected on for the shares, and not for the counts.", "The d shell of Ca is wide enough to take in part of the neighbours' states, so its weight in the filled states can be too high.", "The remaining notes are on the crystal's structure and ground state.", "r²SCAN makes azides too stable beside N₂. So an azide can seem stable though the real one would release energy by giving off N₂.", "The gap in r²SCAN+rVV10 is typically 20 to 30% too narrow, by our tests."], "structure": {"cell": {"a": 7.819, "b": 6.017, "c": 11.688, "beta": 111.74}, "sites": [["Ca", "4e", 0.1693, 0.2465, 0.4879], ["O", "4e", 0.0111, 0.0883, 0.6168], ["O", "4e", 0.1361, 0.5822, 0.6108], ["N", "4e", 0.2015, 0.5727, 0.3546], ["N", "4e", 0.3214, 0.1124, 0.3404], ["N", "4e", 0.3599, 0.6027, 0.373], ["N", "4e", 0.3583, 0.5846, 0.0992], ["N", "4e", 0.4816, 0.1003, 0.3707], ["N", "4e", 0.486, 0.1261, 0.1093], ["H", "4e", 0.0743, 0.7013, 0.8718], ["H", "4e", 0.0898, 0.0423, 0.7012], ["H", "4e", 0.1881, 0.5215, 0.6952], ["H", "4e", 0.229, 0.6942, 0.6089]], "relaxed_in": "r²SCAN+rVV10", "starting_structure": "a measured one from the Crystallography Open Database"}, "values": {"filled_shells": {"O 2p": {"electrons_per_atom": 5.1, "centre_eV": -4.83, "lower_mark_eV": -8.6, "upper_mark_eV": -2.7}, "N 2p": {"electrons_per_atom": 3.3, "centre_eV": -4.31, "lower_mark_eV": -7.5, "upper_mark_eV": -0.4}, "H 1s": {"electrons_per_atom": 0.4, "centre_eV": -8.01, "lower_mark_eV": -9.0, "upper_mark_eV": -5.1}}, "shares_within_0.3_eV_of_the_valence_band_top_percent": {"N 2p": 94, "O 2p": 3, "Ca 3d": 1, "H 1s": 1, "the rest": 1}, "shares_within_0.3_eV_of_the_conduction_band_bottom_percent": {"N 2p": 65, "Ca 3d": 17, "H 1s": 6, "O 2p": 2, "the rest": 10}, "shares_of_the_highest_filled_state_percent": {"N 2p": 95, "O 2p": 3, "the rest": 1}, "shares_of_the_lowest_empty_state_percent": {"N 2p": 62, "Ca 3d": 20, "H 1s": 6, "O 2p": 2, "the rest": 11}}, "ground_state": {"method": "r²SCAN+rVV10", "program": "our DFT code", "energy_above_hull_meV_per_atom": 239, "magnetic_order": "none"}, "run_times": {"this_property": ["Our DFT code, r²SCAN+rVV10 single point with density of states, 2 runs (52 atoms, 48 k-points, 360-point k-mesh for the density of states): 71 to 84 s each on 16 vCPUs (AMD EPYC).", "Of these, the runs added for the analysis of the shells (methods run: r²SCAN+rVV10) used 19 vCPU-minutes.", "Of these, the runs added for the analysis of the band edges (methods run: r²SCAN+rVV10) used 22 vCPU-minutes.", "A calculation may also rest on runs that weren't added for it."]}}